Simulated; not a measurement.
{"formula": "CaSi(BO3)2", "space_group": "R-3", "property": "point defect", "of": {"defect": "La on Ca's site"}, "method": {"name": "HSE06 supercell at one k-point, with the atoms held where r²SCAN left them after a search in PBEsol, and corrected for its size", "program": "VASP 6.6.1, with our DFT code for the band gap and the permittivities, and pydefect 0.10.1 for the correction"}, "notes": ["Charges from +1 to −3 were calculated, in a supercell of 110 atoms whose images lie 10.6 Å apart. There, at one mean-value k-point, away from Γ, VASP relaxed 17 defect structures with PBEsol, and then, with r²SCAN, the best at each charge that the defect held. A relaxation stops, often at its first step in the second functional, once it is predicted to gain under 4 meV more in the first or 8 meV in the second, and that gain is counted. One that runs out of steps may have up to 50 meV left. The size correction (after Kumagai and Oba) uses a static permittivity of 7.3 to 9.0 by axis.", "VASP then ran HSE06 on five of the defect's structures and on the perfect cell, with the atoms held. Those are the states that were stable in r²SCAN or might become so, with any other spin that lay lowest in PBEsol but that neither of the two could hold, and the hybrid hasn't tested any other charge. The valence-band top is the perfect cell's highest level, moved by r²SCAN's step from its k-point to the true top, and the gap of 7.9 eV is HSE06's by our DFT code.", "Where La has a partly filled d or f shell, its levels are less sure, since its structures and spins come from semilocal functionals, and a hybrid too can misplace such a shell.", "This La has its usual valence at a charge of +1, so at −2 and −3 the last electrons may be trapped on the host's atoms beside it. Only the nearest neighbours are listed, so longer bonds may be left out.", "The remaining notes are on the crystal's structure and ground state.", "The gap in r²SCAN is typically 20 to 30% too narrow, by our tests."], "structure": {"cell": {"a": 4.616, "c": 15.314}, "sites": [["Ca", "3a", 0, 0, 0], ["Si", "3b", 0, 0, 0.5], ["B", "6c", 0, 0, 0.2307], ["O", "18f", 0.0102, 0.4048, 0.9016]], "relaxed_in": "r²SCAN", "starting_structure": "a calculated one from the Open Quantum Materials Database"}, "values": {"host_band_gap_eV": 7.85, "stable_charges": [1, 0, -1, -2, -3], "transition_levels": [{"charges": "+1/0", "above_valence_band_eV": 6.64, "below_conduction_band_eV": 1.22}, {"charges": "0/-1", "above_valence_band_eV": 6.71, "below_conduction_band_eV": 1.14}, {"charges": "-1/-2", "above_valence_band_eV": 7.28, "below_conduction_band_eV": 0.57}, {"charges": "-2/-3", "above_valence_band_eV": 7.44, "below_conduction_band_eV": 0.41}]}, "ground_state": {"method": "r²SCAN", "program": "our DFT code", "energy_above_hull_meV_per_atom": 68, "magnetic_order": "none"}, "notes_on_the_results": {"notes": ["As the Fermi level rises through the gap, the defect's charge goes from +1 to 0, then −1, then −2, then −3. (+1/0) lies 6.64 eV above the valence-band top and 1.22 eV below the conduction-band bottom. (0/−1) lies 6.71 eV above the valence-band top and 1.14 eV below the conduction-band bottom. (−1/−2) lies 7.28 eV above the valence-band top and 0.57 eV below the conduction-band bottom. (−2/−3) lies 7.44 eV above the valence-band top and 0.41 eV below the conduction-band bottom.", "Counting from the valence-band top, the study from r²SCAN's energies, in the same gap, has (+1/0) at 6.52 eV; (0/−1) at 6.75 eV; (−1/−2) at 7.21 eV; (−2/−3) at 7.49 eV.", "At a charge of +1, it has 6 O at 2.43 Å, where Ca had 6 O at 2.38 Å. At a charge of 0, with one unpaired electron and 66% of the atoms' spin on one B and one La, it has 6 O at 2.36 to 2.58 Å and 1 B at 2.75 Å, where Ca had 6 O at 2.38 Å. At a charge of −1, it has 7 O at 2.33 to 2.81 Å and 1 B at 2.53 Å, where Ca had 6 O at 2.38 Å, and lies 0.4 Å off the site. At a charge of −2, with one unpaired electron and 59% of the atoms' spin on one B and one La, it has 6 O at 2.34 to 2.77 Å and 2 B at 2.55 to 2.73 Å, where Ca had 6 O at 2.38 Å, and lies 0.5 Å off the site. At a charge of −3, it has 6 O at 2.36 to 2.81 Å and 2 B at 2.55 to 2.58 Å, where Ca had 6 O at 2.38 Å, and lies 0.5 Å off the site.", "The charges 0 and −2 are stable by 0.08 eV at most, which is within this method's error, so they may not all be stable. In the study in r²SCAN, the last electron at a charge of −1, −2 and −3 is bound hardly more deeply, if at all, than one that traps itself in the perfect crystal, which gains 1.11 eV with its self-interaction avoided. So it may belong or pass to the host, and those charges may not be stable. HSE06 often makes so wide a gap too narrow, by a few tenths of an eV or, in the widest, by over 2 eV, so levels may lie further from one edge or both than is given, and one just inside the true gap may be missed."], "on_the_method": {"known_error": "Twenty donors' levels were 0.13 eV from measured ones on average, but the eight deeper than 0.1 eV were 0.3 off and the worst 1.2."}}, "run_times": {"this_property": ["Our DFT code, r²SCAN single point (10 atoms, 100 k-points): 5 s on 4 vCPUs (AMD EPYC).", "Our DFT code, HSE06 single point with band energies (10 atoms, 4×4×4 k-mesh, bands at 2 k-points): 29 s on 16 vCPUs (AMD EPYC).", "Our DFT code, r²SCAN single point with band energies (10 atoms, 200 k-points, bands at 4 k-points): 9 s on 4 vCPUs (AMD EPYC).", "Our DFT code, r²SCAN DFPT Γ-point phonons, permittivity and Born charges with their ground state (10 atoms, 100 k-points, further k-points of its own for the field's response): 13 s on 16 vCPUs (AMD EPYC).", "pydefect, finite-size charge corrections, 22 runs: 2 to 3 s each on 4 vCPUs, summing to 54 s.", "Its runs, timed or not, include those on the perfect crystal, and the semilocal search for the defect's structures."]}}